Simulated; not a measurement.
{"formula": "RbNCl", "space_group": "P2_1/c", "property": "refractive index and optical absorption", "method": {"name": "r²SCAN+rVV10 by independent particles, moved to HSE06's gap, without excitons, local fields, phonons or spin–orbit coupling", "program": "dft", "known_error": "In our tests on 54 crystals with direct gaps over 1.2 eV, it missed the refractive index measured below the gap by 3% on average, while Abbe numbers were about a quarter too high, and absorption near the edge was often only half the measured."}, "notes": ["The onsets rest on HSE06's gap, which is too narrow in such halides, and leave out excitons, which lower a real edge and so take back part of that error. In our tests on five, that gap lay from 1.5 eV under the measured edge of absorption to 0.3 above it.", "The remaining notes are on the crystal's structure and ground state.", "The gap in r²SCAN+rVV10 is typically 20 to 30% too narrow, by our tests."], "values": {"refractive_index_at_long_wavelengths": 1.44, "electronic_permittivity": 2.08, "refractive_index_at_589_nm": 1.45, "refractive_index_at_589_nm_by_polarisation": {"at 44° from c": 1.44, "along b": 1.45, "at 42° from a": 1.47}, "birefringence_at_long_wavelengths": 0.036, "birefringence_at_589_nm": 0.037, "abbe_number": 54, "onset_of_direct_absorption_at_1_per_μm_eV": 5.71, "onset_above_band_gap_eV": 0.11, "onset_of_direct_absorption_at_10_per_μm_eV": 5.95, "direct_absorption_at_589_nm_per_μm": 0, "efficiency_of_an_ideal_solar_cell_0.5_μm_thick_by_direct_absorption_percent": 0.0}, "structure": {"cell": {"a": 9.894, "b": 4.569, "c": 9.163, "beta": 87.69}, "sites": [["Rb", "4e", 0.1635, 0.2487, 0.3672], ["N", "4e", 0.4633, 0.0585, 0.9679], ["Cl", "4e", 0.1653, 0.7483, 0.1179]], "relaxed_in": "r²SCAN+rVV10", "starting_structure": "a calculated one from the Alexandria database"}, "ground_state": {"method": "r²SCAN+rVV10", "program": "dft", "energy_above_hull_meV_per_atom": 57, "magnetic_order": "none"}, "notes_on_the_results": {"notes": ["Every transition is moved up by 1.24 eV, which makes the least direct gap 5.60 eV, as in HSE06. That is also its band gap.", "The transition across r²SCAN+rVV10's least direct gap, at Γ, is weak: its Kane energy 2|p|²/m is 0.02 eV, as a mean over polarisations. That is summed over the 2 transitions within about 0.03 eV of the lowest. The first transition at that point whose mean Kane energy is 1 eV or more lies 1.39 eV higher.", "The polarisations' onsets lie close together: their spread, from where one reaches 1 per μm to where all do, is 0.08 eV.", "Up to 13 eV, the mean ε₂, smoothed by 0.1 eV, has peaks of 0.46 at 6.0 eV, 1.9 at 9.2 eV and 5.0 at 11.5 eV."]}, "run_times": {"this_property": ["HSE06 single point with band energies (12 atoms, 12 k-points, bands at 4 k-points): 9 s on 16 vCPUs (Intel Xeon).", "r²SCAN+rVV10 single point with independent-particle optics (12 atoms, 48 k-points, 113 bands, k·p interpolation between the k-points): 68 s on 4 vCPUs (Intel Xeon).", "r²SCAN+rVV10 single point with independent-particle optics (12 atoms, 48 k-points, 1 k-point for the optics, 34 empty bands): 42 s on 4 vCPUs (Intel Xeon).", "Together these used 9.7 vCPU-minutes."]}}